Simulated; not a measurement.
{"formula": "HfMnSb2", "space_group": "P-3m1", "property": "dilute substitutional solute", "of": {"solute": "V"}, "method": {"name": "r²SCAN supercell, relaxed in a fixed cell and corrected for its strain", "program": "dft", "known_error": "In pure non-magnetic metals, plain r²SCAN missed 22 measured heats of solution by 0.13 eV on average and up to 0.5, 32 changes of volume by 0.6 Å³ and up to 3.8, with transition metals' the worst, and 18 bindings with a vacancy by 0.07 eV and up to 0.2, and all three heats at saturation were 0.3 to 0.7 eV too high; no compound was checked; no magnet was checked in this functional."}, "notes": ["One atom of V took the place of one of Mn or Hf or Sb in a ferromagnetic supercell of 48 atoms that repeats every 10.4 Å, and the atoms were relaxed in the fixed cell. Each of three unlike sites was calculated.", "The values leave out spin–orbit coupling.", "The remaining notes are on the crystal's structure and ground state.", "r²SCAN can give a metal moments that are too large, or that the real one lacks, and can choose the wrong order."], "values": {"replaces": "Mn", "heat_of_solution_from_its_element_eV": -0.41, "chemical_potential_of_the_replaced_atom_for_that_heat_from_its_element_eV": -0.35, "heat_of_solution_at_saturation_eV": -0.03, "change_of_volume_Å3_per_solute_atom": -0.7, "solute_moment_μB": 2.3}, "structure": {"cell": {"a": 4.076, "c": 6.513}, "sites": [["Hf", "1a", 0, 0, 0], ["Mn", "1b", 0, 0, 0.5], ["Sb", "2d", "1/3", "2/3", 0.2636]], "relaxed_in": "r²SCAN", "starting_structure": "a calculated one from the Materials Cloud three-dimensional crystals database, as copied in the data set Massive Atomic Diversity"}, "ground_state": {"method": "r²SCAN", "program": "dft", "energy_above_hull_meV_per_atom": 0, "magnetic_order": "ferromagnetic"}, "notes_on_the_results": {"notes": ["Its heat of solution on Mn is −0.41 eV, counted from bcc V (space group Im-3m), so dissolving it gives off heat. That is for the growth of the host that favours the solute most, with a chemical potential, counted from the element at 0 K, of −0.35 eV for Mn, in equilibrium with solid MnSb from the Materials Project and solid Hf₅Sb₉ from the Materials Project. The heat would be −0.10 eV on Hf and 2.33 eV on Sb, in the growth that favours each. So those differences needn't be site preferences. The V prefers the site of Mn to that of Hf by 0.31 eV where the host is grown poorest in Mn or Hf, and the site of Mn to that of Hf by 0.42 eV where it is poorest in Sb. At saturation the heat on Mn is −0.03 eV, with chemical potentials, counted from the elements at 0 K, of −0.27 eV for V and −0.24 eV for Mn, in equilibrium with solid HfSb from the Materials Project and solid VSb from the Materials Project. With little or no cost even then, it may dissolve far beyond the dilute limit, or form a compound that isn't listed.", "With the V on Mn, relaxing moves the nearest atoms: 6 Sb by 0.01 Å inwards; 2 Hf by 0.01 Å inwards. The V stays on the site, and as nearest neighbours has 6 Sb at 2.80 Å and 2 Hf at 3.24 Å. By the cell's stress and the host's bulk modulus, each atom of V would shrink the crystal by 0.7 Å³, or 3% of a mean atom's volume. The V has a moment of 2.33 μB, along the host's. It changes the crystal's net moment by −1.80 μB.", "On Hf the V would change the volume by −4.4 Å³, has a moment of 2.08 μB against the host's, and has 6 Sb at 2.86 Å and 2 Mn at 3.20 Å. On Sb it would change the volume by −10.9 Å³, ends 0.79 Å off the site, has a moment of 2.56 μB against the host's, and has 3 Mn at 2.63 Å and 3 Sb at 3.14 Å.", "No site between the atoms was calculated. Each cell was relaxed again after the V had been pushed 0.3 Å off its place, so that no symmetry could hold it. That gained no more than 0.02 eV. A lower form may still have been missed. Zero-point motion and the entropy of vibrations are left out."]}, "run_times": {"this_property": ["Choice of a supercell: 3 s on 16 vCPUs (Intel Xeon).", "r²SCAN single point, 12 runs (spin-polarised): from 30 s (48 atoms, 3×3×3 k-mesh) to 3.1 min (48 atoms, 112 k-points) on 16 vCPUs (AMD EPYC), summing to 14 min.", "r²SCAN relaxation in a fixed cell, 10 runs (48 atoms, 3×3×3 k-mesh, spin-polarised): from 33 s (4 steps) to 5.2 min (5 steps) on 16 vCPUs, summing to 22 min.", "Together these used 9.7 vCPU-hours.", "Its runs, timed or not, include those on the perfect crystal, but not any shared ones behind its elements' energies and its competing phases."]}}